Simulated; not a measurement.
{"formula": "SrIn4Ga", "space_group": "Cmcm", "property": "Bader charges", "method": {"name": "r²SCAN, with Bader's analysis of the density", "program": "our DFT code", "known_error": "In our tests on over 100 crystals, our DFT code's and VASP's mean charges of an element differed by 0.01 e in the median, and by about 0.3 e at most, in perchlorates, where our DFT code's match a calculation with all the electrons."}, "notes": ["Sites are numbered by element in the order of the structure's list, and are given only where an element's atoms differ by 0.05 e or more.", "A Bader charge is not an oxidation state: in a salt it's usually smaller, and in an alloy it also counts how the atoms share the space.", "Our own script averages the atoms' charges, and gives any maximum of the density on a bond between two like atoms of a non-metal or metalloid to those atoms.", "Electrons between the atoms, as in an electride, count as an atom's unless the density has a maximum there."], "values": {"mean_charges_e": {"Sr": 1.34, "In": -0.22, "Ga": -0.48}, "charges_of_unlike_sites_e": {"In1": -0.31, "In2": -0.18, "In3": -0.19}, "mean_basin_volumes_Å3": {"Sr": 21.1, "In": 29.0, "Ga": 23.2}}, "structure": {"cell": {"a": 4.454, "b": 18.118, "c": 7.952}, "sites": [["Sr", "4c", 0, 0.3803, 0.25], ["In", "4a", 0, 0, 0], ["In", "4c", 0, 0.5688, 0.25], ["In", "8f", 0, 0.1758, 0.0528], ["Ga", "4c", 0, 0.7336, 0.25]], "relaxed_in": "r²SCAN", "starting_structure": "a calculated one from the Alexandria database"}, "ground_state": {"method": "r²SCAN", "program": "our DFT code", "energy_above_hull_meV_per_atom": 78, "magnetic_order": "none"}, "run_times": {"this_property": ["Our DFT code, r²SCAN single point with Bader charges (12 atoms, 320 k-points): 19 s on 16 vCPUs (AMD EPYC)."]}}